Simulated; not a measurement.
{"formula": "Cr5MnIr6", "space_group": "Immm", "property": "magnetic ground state among collinear orders", "method": {"name": "r²SCAN", "program": "dft", "known_error": "On metals of V to Ni other than oxides and halides in our tests, it told rightly whether a magnet has a net moment or is an antiferromagnet in 82 of 96, made strong magnets' net moments 14% too large on average, and gave moments to 13 of 22 that have no magnetic order. Its competing phases and elements may have used any of our builds. Put on one zero, their energies agreed within 0.13 meV per atom in nine of ten, but about one magnetic run in fifty ended in another state."}, "notes": ["The moments are spins alone, and a site's is that within a sphere whose radius is about 0.4 of its atom's shortest bond.", "A label such as Cr1 counts that element's sites, in the structure's order.", "The values with spin–orbit coupling rest on a further run, with no atom moved and the spins started along c. All the others leave it out.", "r²SCAN puts the magnetic metals Cr, Fe and Co too low in energy beside many of their compounds, so one that has been made can seem unstable, most of all where that element is among its competing phases.", "Plain r²SCAN's moments in the antiferromagnetic metals that we tested were about right where the measured ones are large, but 1 to 2 μB too high where those are about 2 μB or less. Plain r²SCAN also gives moments, small or large, to many metals that have no magnetic order.", "r²SCAN's large moments on Cr made several metals' volumes over 5% too large in our tests."], "caution": "Some of these results are doubtful; see the notes after them.", "values": {"magnetic_order": "antiferromagnetic", "kind_of_order_is_decided_in_this_method": true, "net_moment_μB_per_formula_unit": 0.0, "site_moments_μB": {"Cr1": [2.64, -2.64], "Cr2": [2.64, -2.64], "Cr3": [2.63, -2.63], "Mn": [3.45, -3.45]}, "with_spin_orbit": {"sizes_of_spin_moments_μB": {"Cr": 2.62, "Mn": 3.43}}, "without_it_on_the_same_k_points": {"sizes_of_spin_moments_μB": {"Cr": 2.64, "Mn": 3.44}}, "list_of_orders": [{"order": "the ground state's order (spins opposed in all of the Cr2–Cr3 pairs at 2.70 Å, all of the Cr1–Cr3 pairs at 2.70 Å, all of the Cr2–Mn pairs at 2.74 Å and none of the Cr1–Mn pairs at 3.69 Å)", "energy_meV_per_magnetic_atom": -323}, {"order": "spins opposed in none of the Cr2–Cr3 pairs at 2.70 Å, all of the Cr1–Cr3 pairs at 2.70 Å, all of the Cr2–Mn pairs at 2.74 Å and none of the Cr1–Mn pairs at 3.69 Å", "energy_meV_per_magnetic_atom": -232}, {"order": "spins opposed in half of the Cr2–Cr3 pairs at 2.70 Å, half of the Cr1–Cr3 pairs at 2.70 Å, half of the Cr2–Mn pairs at 2.74 Å and all of the Cr1–Mn pairs at 3.69 Å", "energy_meV_per_magnetic_atom": -200}, {"order": "Cr opposed to Mn (spins opposed in none of the Cr2–Cr3 pairs at 2.70 Å, none of the Cr1–Cr3 pairs at 2.70 Å, all of the Cr2–Mn pairs at 2.74 Å and all of the Cr1–Mn pairs at 3.69 Å)", "energy_meV_per_magnetic_atom": -121}, {"order": "parallel spins", "energy_meV_per_magnetic_atom": 0}]}, "structure": {"cell": {"a": 3.834, "b": 7.388, "c": 11.527}, "sites": [["Cr", "2a", 0, 0, 0], ["Cr", "4i", 0, 0, 0.3305], ["Cr", "4j", 0.5, 0, 0.1655], ["Mn", "2d", 0.5, 0, 0.5], ["Ir", "4h", 0, 0.2494, 0.5], ["Ir", "8l", 0, 0.2502, 0.1664]], "relaxed_in": "r²SCAN", "starting_structure": "a calculated one from the Alexandria database"}, "ground_state": {"method": "r²SCAN", "program": "dft", "energy_above_hull_meV_per_atom": 6}, "notes_on_the_results": {"notes": ["By their coarse meshes of k-points, the list's energies can be several meV off.", "Spins are opposed in all of the Cr2–Cr3 pairs at 2.70 Å and in all of the Cr1–Cr3 pairs at 2.70 Å. The spins form alternating (100) layers, 1.9 Å apart.", "This is the lowest state found from 49 collinear starts. The list's distances and energies, per Cr or Mn atom, are from rougher runs with fewer k-points, on one structure close to the final one. With the two compared states relaxed and with the full k-points, this state lies 265 meV per Cr or Mn atom below parallel spins. The list leaves out further states, from −184 up."]}}